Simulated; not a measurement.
{"step": "AlH(CH3)2* → AlH(CH3)* + CH3*", "covered_by": "F*, 24 in the cell, or 17.2 a nm²", "face": "Al₃Ta(110)", "about": "Part of a network of reactions for the thermal atomic layer deposition of Al3Ta on itself. The slab was cut from the crystal at rev-vdW-DF2's lattice (a = 3.846, c = 8.550 Å), and is 8.1 Å thick, with its lowest 57% of atoms held and Al outermost. In rev-vdW-DF2 it had the lowest surface energy of 23 endings of 9 low-index faces that aren't polar, each in its smallest cell, at chemical potentials midway between those of the film's equilibria with its two neighbouring solids. In rev-vdW-DF2's tests of this slab with Cl, CO and an adatom, a finer k-mesh than the energies' moved an energy of adsorption by up to 0.01 eV (0.7%), a wider cell (where the site was the same) by 0.01 eV (0.6%), and more held layers by 0.04 eV (2.3%), where the percentages are of those energies' mean size.", "method": "Plane-wave PAW DFT in our DFT code. rev-vdW-DF2 made the structures and vibrations, from starts that learned potentials proposed, and r²SCAN+rVV10, optB88-vdW and RPBE are single points on those structures. optB88-vdW is close kin to rev-vdW-DF2, so their agreement shows little. RPBE has no dispersion, so it binds large fragments too weakly, to the slab and to each other. A star marks what is adsorbed. Energies are electronic, with no zero-point energy unless they say so. PET-MAD ran with D3 dispersion. The slab is Al66Ta18, with its lowest 48 atoms held, in a cell of 1.40 nm² by 27.5 Å, with a dipole correction. Its k-mesh is 2×2 shifted for structures and 3×3 for energies, which are extrapolated from a Gaussian smearing of 0.2 eV. Each energy had a search for lower electronic states. rev-vdW-DF2's also tested for a magnet, and the other methods have spin only where it found one. In a bond or a structure the slab's atoms are marked (s) and the layer's (l), and z is from the slab's highest atom under the layer alone. Atoms count as bonded within 1.22 times the sum of their covalent radii plus 0.1 Å, and hollows of different stacking aren't told apart. Wavenumbers are with the slab held still, so by the reduced mass the stretch of a bond to one of its atoms is too low, by up to about half where that atom is much the lighter. The layer is held still too, so the stretch of a heavy atom's bond to one of its light atoms can be several times too low. The layer's copies are spectators, and whatever the equation names is added to them. Every structure has that same count, which stay whole on the slab but are arranged anew, and its energy is taken against the layer alone, as its own search arranged it, which needn't be the lowest way. What is added can squeeze the spectators into the rest of a small cell, which can cost more than on a wide face at this coverage. Only a metal atom that is added, bare or in a complex, may bond to spectators, and not if one of its ligands is their like. Any other bond to one counts as another species, and so as another step. Whether such a layer would form, or last at a process's temperature, isn't tested here. Each reactant and product is at its lowest found, in a cell of its own with the whole layer. But AlH(CH3)2* was sought by landing the free molecule, so a lower form may lie behind a barrier. A path may pass through such a form, and the values still count from the given one.", "the_layer_alone_in_rev-vdW-DF2": {"copies_by_their_bonds": {"F to 2 Al": 17, "F to 2 Al and 1 Ta": 3, "F to 3 Al": 2, "F to 1 Al and 1 Ta": 2}, "it_rebuilds_the_face": "It moves atoms of the slab by up to about 1.6 Å."}, "search": "The learned potential PET-MAD began 18 scans and 40 guesses with the bonds half made, tried tops in 64 further arrangements of the spectators, and refined the lowest.", "known_errors": ["Against 15 barriers of small molecules on Ru, Rh, Ir and NiAl, derived from measurements (three are those of functionals that match molecular beams, one of them RPBE), the mean absolute error was 0.41 eV (46% of the mean size) in rev-vdW-DF2, 0.50 (55%) in r²SCAN+rVV10, 0.35 (39%) in optB88-vdW and 0.16 (18%) in RPBE. On average rev-vdW-DF2 put the 7 from the gas 0.56 eV (77%) too low, the 5 splittings on the surface 0.29 eV (31%) too low and the 3 recombinations 0.28 eV (22%) too high. In rev-vdW-DF2, 29 differences between them of over 0.2 eV (0.87 on average) were 58% off, and 86% had the right sign. So rev-vdW-DF2 missed our pass mark (0.2 eV and 25%, with differences under 50% off and 85% right in sign). RPBE met it. Trends between faces are barely tested. No measured case had a halogen, a precursor or a large ligand, or was on Mo or a silicide.", "In all 26 whole reactions that were checked against tabulated enthalpies (of metal halides, carbonyls and RuO₄), all four methods put the way from the gaseous precursor to the film too far uphill, by a mean 1.6 to 1.9 eV a molecule (47% to 57% of the mean size). Their spread doesn't show this error, and how it's shared among the steps is unknown.", "That check is of clean faces. Among spectators only two values were checked, water's binding among O on Ru and CO's barrier to burning among O on Rh (with 0.44 of a layer, against the measured 0.5), and the mean absolute error was 0.18 eV (20% of the mean size) in rev-vdW-DF2, 0.33 (37%) in r²SCAN+rVV10, 0.18 (21%) in optB88-vdW and 0.27 (30%) in RPBE. These are too few for a pass.", "A lower arrangement may exist. A fragment that is no step's reactant has seldom had such a start.", "Of 161 random states and tops on covered faces, a search twice as long from another seed found one lower by over 0.1 eV for 29 (18%), by 1.12 eV at most, and only a higher one for 25. It found one for 1 of the 2 that had none.", "In 14 random cases with no spin in the narrower cells, VASP's r²SCAN+rVV10 gave the saddles' heights over their two ends within 0.008 eV of this program's on average (1.0% of their mean size), and 0.04 eV at worst."], "outcome": "Its barrier is unknown, which doesn't show that the step is slow. At the top that was found, a spectator had reacted or been pushed off, or an atom of the slab had left its site. That may mean that the layer leaves it no room or reacts with it, or only that the search failed.", "reaction_energy_eV": {"covered": {"r²SCAN+rVV10": -1.9, "optB88-vdW": -1.79, "RPBE": -0.9, "signs": "agree"}, "clean": {"rev-vdW-DF2": 0.29, "r²SCAN+rVV10": 0.41, "optB88-vdW": 0.27, "RPBE": 0.15}}, "notes": ["AlH(CH3)2* is bound differently on the clean face (Al to 2 Al and 1 Ta; C to 1 Al; H to 1 Al), so the two faces' values are of unlike states."], "doubts": ["Some of these results are doubtful; see the notes after them."], "notes_on_the_results": {"doubts": ["AlH(CH3)2*, with the layer, moves an atom of the slab by about 1.65 Å, so it doesn't simply lie on the face as that was cut.", "In rev-vdW-DF2 5 of 6 starts of AlH(CH3)2* didn't stay as they were. The lowest of those moved an atom of the surface by 2.3 Å, 3.13 eV below the given state, which may be short-lived.", "On PET-MAD 12 of 112 starts of AlH(CH3)2* broke up, so it may split where it reaches the slab, as most of those starts put it in a ready hole in the layer. Its state is only the lowest that stayed whole.", "AlH(CH3)*, with the layer, moves an atom of the slab by about 1.94 Å, so it doesn't simply lie on the face as that was cut.", "In rev-vdW-DF2 3 of 5 starts of AlH(CH3)* didn't stay as they were. The lowest of those moved an atom of the surface by 2.3 Å, 0.22 eV above the given state.", "CH3*, with the layer, moves an atom of the slab by about 1.93 Å, so it doesn't simply lie on the face as that was cut.", "In rev-vdW-DF2 1 of 5 starts of CH3* didn't stay as they were. The lowest of those moved an atom of the surface by 2.3 Å, 0.12 eV below the given state, which may be short-lived.", "The layer itself may not last. In rev-vdW-DF2 a structure of it in which one of the slab's atoms left its site lay 0.58 eV lower, and was set aside."]}, "run_times": ["a search for a fragment's layers with the learned potential PET-MAD (114 atoms): 6,255 s on 16 vCPUs (AMD EPYC).", "anneals by molecular dynamics, and relaxations with a learned potential, and not DFT (108 atoms): 144 s on one shared H100.", "relaxations with a learned potential, and not DFT (108 atoms): 2 s on one shared H100.", "rev-vdW-DF2 relaxation of a slab in our DFT code, 4 runs (108 atoms): 128 to 161 s each on 16 vCPUs (AMD EPYC).", "rev-vdW-DF2 single point on a slab in our DFT code, with a search for lower electronic states, 4 runs (108 to 118 atoms): 47 to 805 s each on 16 vCPUs (AMD EPYC, Intel Xeon).", "a search for a fragment's poses with the learned potential PET-MAD (94 atoms): 1,021 s on 16 vCPUs (Intel Xeon).", "a search for a step's saddles with the learned potential PET-MAD, 2 runs (94 to 118 atoms): 1,071 to 2,342 s each on 16 vCPUs (AMD EPYC).", "a search for a fragment's poses among spectators with the learned potential PET-MAD (118 atoms): 4,356 s on 16 vCPUs (Intel Xeon).", "rev-vdW-DF2 search for a saddle and its ends in our DFT code, with the learned potential PET-MAD choosing the steps (118 atoms): 3,684 s on 16 vCPUs (Intel Xeon).", "r²SCAN+rVV10 single point on a slab in our DFT code, with a search for lower electronic states, 2 runs (108 to 118 atoms): 272 to 509 s each on 16 vCPUs (Intel Xeon).", "optB88-vdW single point on a slab in our DFT code, with a search for lower electronic states, 2 runs (108 to 118 atoms): 62 to 219 s each on 16 vCPUs (AMD EPYC, Intel Xeon).", "RPBE single point on a slab in our DFT code, with a search for lower electronic states, 2 runs (108 to 118 atoms): 60 to 78 s each on 16 vCPUs (Intel Xeon).", "rev-vdW-DF2 force constants of an adsorbate by finite differences in our DFT code, 2 runs (118 atoms): 983 to 1,304 s each on 16 vCPUs (Intel Xeon)."]}